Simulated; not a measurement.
{"material": "Ni(111) on B-ended HfB₂(0001) (aluminium diboride structure)", "family": "metal films on ceramics with which they would react", "design": {"metal": "Ni(111)", "substrate": "HfB2(0001):B"}, "interface": "Ni(111) on B-ended HfB₂(0001) (aluminium diboride structure)", "metal_structure": "fcc", "model": "A clean film on a clean face, at 0 K. It is strained to a common cell with at least six of its atoms to a layer, and never to a smaller one or a multiple of that, even where the two lattices match, so it usually meets the face at many different sites. The work of adhesion is the work to part them, or twice the metal's surface energy if that is less. The contact angle follows from it by the Young–Dupré equation.", "method": "r²SCAN+rVV10 with PAW at 450 eV, in the DFT code. The learned potential PET-MAD searched for the face's reconstruction and the film's placing, and DFT relaxed the lowest that it found, with the ceramic's lower half held and the film's outer layers rigid. There is no dipole correction. Each material's crystal and surface energy, and an insulator's band edges, were calculated once beforehand, and aren't among this design's timed runs.", "check_against_measurements": {"summary": "This method failed its check. On 45 pairs that would react, changes in the work of adhesion were 1.3 J/m² from those of liquid drops, mostly read at second hand, where 0.45 was allowed and predicting none gives 0.94. Under half of the large changes had the right sign. The drops' works were divided by 0.78, for temperature. A real drop lies on the products of its reaction, while this film lies on the unreacted crystal. The angle was not scored, and the height and any barrier are unchecked.", "properties": {}}, "warnings": ["The pair was screened for reactions by a potential with no spin, which can miss this metal's."], "caution": "Some of these results are doubtful; see the notes after them.", "work_of_adhesion_J_per_m2": 4.94, "work_to_part_J_per_m2": 5.09, "work_to_part_before_sides_relax_J_per_m2": 5.42, "work_to_part_by_PET_MAD_J_per_m2": 4.59, "given_back_as_sides_relax_J_per_m2": {"film": 0.19, "ceramic": 0.14}, "contact_angle_degrees": 0, "metal_surface_energy_J_per_m2": 2.47, "ceramic_surface_energy_mean_of_both_faces_J_per_m2": 4.41, "first_layer_above_highest_ceramic_atom_angstrom": 1.72, "first_layer_to_nearest_ceramic_atom": {"Ni–Hf": {"least_angstrom": 2.97, "mean_angstrom": 3.67, "film_atoms": 12, "film_atoms_near_the_least": 1, "near_means_within_angstrom": 0.35}, "Ni–B": {"least_angstrom": 1.97, "mean_angstrom": 2.05, "film_atoms": 12, "film_atoms_near_the_least": 12, "near_means_within_angstrom": 0.35}}, "in_the_top_angstrom_of_a_cell_of_the_bare_face": "2 B", "area_angstrom2": 59.5, "film_principal_strains": [-0.024, -0.024], "angle_as_laid_between_film_shortest_in_plane_bond_and_face_shortest_repeat_degrees": 10.9, "k_mesh": [4, 4, 1], "structure_relaxed_by_PET_MAD": {"cell_angstrom": [[-7.831, 2.713, 0.0], [1.566, -8.138, 0.0], [0.0, 0.0, 27.454]], "elements": ["Hf", "Hf", "Hf", "Hf", "Hf", "Hf", "Hf", "B", "B", "B", "B", "B", "B", "B", "B", "B", "B", "B", "B", "B", "B", "Hf", "Hf", "Hf", "Hf", "Hf", "Hf", "Hf", "B", "B", "B", "B", "B", "B", "B", "B", "B", "B", "B", "B", "B", "B", "Hf", "Hf", "Hf", "Hf", "Hf", "Hf", "Hf", "B", "B", "B", "B", "B", "B", "B", "B", "B", "B", "B", "B", "B", "B", "Ni", "Ni", "Ni", "Ni", "Ni", "Ni", "Ni", "Ni", "Ni", "Ni", "Ni", "Ni", "Ni", "Ni", "Ni", "Ni", "Ni", "Ni", "Ni", "Ni", "Ni", "Ni", "Ni", "Ni", "Ni", "Ni", "Ni", "Ni", "Ni", "Ni", "Ni", "Ni", "Ni", "Ni", "Ni", "Ni", "Ni", "Ni", "Ni", "Ni", "Ni", "Ni", "Ni", "Ni", "Ni", "Ni", "Ni", "Ni"], "positions_angstrom": [[-3.132, -5.425, 5.5], [-4.698, -2.713, 5.5], [-6.264, 0.0, 5.5], [0.0, -5.425, 5.5], [-1.566, -2.713, 5.5], [-3.132, 0.0, 5.5], [-6.264, -5.425, 5.5], [-3.132, -3.617, 7.176], [-4.698, -0.904, 7.176], [-6.264, 1.808, 7.176], [0.001, -3.617, 7.176], [-1.566, -0.904, 7.176], [-1.566, -6.33, 7.176], [-6.264, -3.617, 7.176], [-1.567, -4.521, 7.176], [-3.133, -1.808, 7.176], [-4.699, 0.905, 7.176], [-6.265, -1.808, 7.176], [-0.0, -1.808, 7.176], [-0.0, -7.233, 7.176], [-4.699, -4.521, 7.176], [-3.132, -5.425, 8.914], [-4.698, -2.713, 8.914], [-6.265, 0.0, 8.914], [-0.0, -5.425, 8.914], [-1.566, -2.713, 8.914], [-3.132, 0.0, 8.914], [0.0, 0.0, 8.914], [-3.131, -3.618, 10.652], [-4.695, -0.905, 10.653], [-6.265, 1.81, 10.653], [0.0, -3.62, 10.654], [-1.565, -0.904, 10.665], [-1.564, -6.331, 10.665], [-6.264, -3.618, 10.665], [-1.564, -4.521, 10.664], [-3.131, -1.808, 10.664], [-4.696, 0.906, 10.653], [-6.262, -1.81, 10.653], [-0.001, -1.808, 10.653], [0.002, -7.234, 10.652], [-4.696, -4.521, 10.664], [-3.136, -5.423, 12.396], [-4.692, -2.705, 12.396], [-6.263, 0.002, 12.373], [0.009, -5.423, 12.396], [-1.561, -2.716, 12.396], [-3.134, 0.008, 12.397], [-0.001, -0.004, 12.396], [-3.13, -3.616, 13.974], [-4.678, -0.861, 14.071], [-6.309, 1.805, 14.072], [0.03, -3.652, 14.075], [-1.551, -0.886, 14.165], [-1.556, -6.348, 14.168], [-6.285, -3.611, 14.165], [-1.572, -4.497, 14.166], [-3.145, -1.826, 14.169], [-4.723, 0.945, 14.074], [-6.216, -1.8, 14.072], [-0.016, -1.85, 14.076], [0.004, -7.232, 13.974], [-4.674, -4.522, 14.168], [-6.264, -6.298, 15.843], [-3.904, -5.859, 15.846], [-4.694, -8.132, 15.258], [-2.328, -7.688, 15.847], [-7.83, -4.513, 15.927], [-5.5, -10.405, 15.839], [-3.127, -9.95, 15.85], [-8.607, -6.774, 15.981], [-3.914, -12.193, 15.98], [-1.564, -11.745, 15.926], [-7.057, -8.579, 15.85], [-7.834, -10.846, 15.98], [-7.561, -5.865, 17.952], [-5.224, -5.423, 17.937], [-5.994, -7.677, 17.873], [-3.672, -7.232, 17.872], [-9.148, -4.069, 17.952], [-6.784, -9.927, 17.936], [-4.447, -9.465, 17.868], [-2.103, -9.026, 17.936], [-5.232, -11.729, 17.949], [-2.876, -11.277, 17.95], [-8.347, -8.132, 17.951], [-1.322, -13.105, 17.948], [-8.881, -5.41, 19.953], [-6.532, -4.958, 19.953], [-7.315, -7.219, 19.953], [-4.966, -6.766, 19.953], [-2.616, -6.314, 19.953], [-8.098, -9.479, 19.953], [-5.749, -9.027, 19.953], [-3.4, -8.575, 19.953], [-6.532, -11.288, 19.953], [-4.183, -10.836, 19.953], [-1.833, -10.383, 19.953], [-2.616, -12.644, 19.953], [-6.271, -6.314, 21.954], [-3.922, -5.862, 21.954], [-4.705, -8.123, 21.954], [-2.355, -7.671, 21.954], [-7.837, -4.506, 21.954], [-5.488, -10.383, 21.954], [-3.138, -9.931, 21.954], [-8.62, -6.766, 21.954], [-3.922, -12.192, 21.954], [-1.572, -11.74, 21.954], [-7.054, -8.575, 21.954], [-7.837, -10.836, 21.954]]}, "structure_relaxed_by_DFT": {"cell_angstrom": [[-7.831, 2.713, 0.0], [1.566, -8.138, 0.0], [0.0, 0.0, 27.454]], "elements": ["Hf", "Hf", "Hf", "Hf", "Hf", "Hf", "Hf", "B", "B", "B", "B", "B", "B", "B", "B", "B", "B", "B", "B", "B", "B", "Hf", "Hf", "Hf", "Hf", "Hf", "Hf", "Hf", "B", "B", "B", "B", "B", "B", "B", "B", "B", "B", "B", "B", "B", "B", "Hf", "Hf", "Hf", "Hf", "Hf", "Hf", "Hf", "B", "B", "B", "B", "B", "B", "B", "B", "B", "B", "B", "B", "B", "B", "Ni", "Ni", "Ni", "Ni", "Ni", "Ni", "Ni", "Ni", "Ni", "Ni", "Ni", "Ni", "Ni", "Ni", "Ni", "Ni", "Ni", "Ni", "Ni", "Ni", "Ni", "Ni", "Ni", "Ni", "Ni", "Ni", "Ni", "Ni", "Ni", "Ni", "Ni", "Ni", "Ni", "Ni", "Ni", "Ni", "Ni", "Ni", "Ni", "Ni", "Ni", "Ni", "Ni", "Ni", "Ni", "Ni", "Ni", "Ni"], "positions_angstrom": [[-3.132, -5.425, 5.5], [-4.698, -2.713, 5.5], [-6.264, 0.0, 5.5], [0.0, -5.425, 5.5], [-1.566, -2.713, 5.5], [-3.132, 0.0, 5.5], [-6.264, -5.425, 5.5], [-3.132, -3.617, 7.176], [-4.698, -0.904, 7.176], [-6.264, 1.808, 7.176], [0.001, -3.617, 7.176], [-1.566, -0.904, 7.176], [-1.566, -6.33, 7.176], [-6.264, -3.617, 7.176], [-1.567, -4.521, 7.176], [-3.133, -1.808, 7.176], [-4.699, 0.905, 7.176], [-6.265, -1.808, 7.176], [-0.0, -1.808, 7.176], [-0.0, -7.233, 7.176], [-4.699, -4.521, 7.176], [-3.132, -5.425, 8.914], [-4.698, -2.713, 8.914], [-6.265, 0.0, 8.914], [0.0, -5.425, 8.914], [-1.566, -2.713, 8.914], [-3.132, 0.0, 8.914], [0.0, 0.0, 8.914], [-3.133, -3.616, 10.648], [-4.697, -0.904, 10.646], [-6.266, 1.811, 10.645], [-0.002, -3.618, 10.645], [-1.567, -0.903, 10.655], [-1.567, -6.329, 10.656], [-6.265, -3.617, 10.656], [-1.568, -4.521, 10.655], [-3.132, -1.81, 10.656], [-4.697, 0.906, 10.645], [-6.264, -1.811, 10.645], [-0.003, -1.808, 10.645], [-0.0, -7.234, 10.648], [-4.698, -4.52, 10.656], [-3.136, -5.426, 12.394], [-4.699, -2.709, 12.394], [-6.265, 0.0, 12.362], [0.001, -5.425, 12.392], [-1.564, -2.715, 12.394], [-3.135, 0.002, 12.393], [-0.002, -0.002, 12.392], [-3.133, -3.617, 13.996], [-4.696, -0.861, 14.043], [-6.304, 1.792, 14.042], [0.034, -3.641, 14.042], [-1.553, -0.901, 14.132], [-1.571, -6.344, 14.134], [-6.277, -3.606, 14.131], [-1.564, -4.507, 14.134], [-3.146, -1.815, 14.138], [-4.733, 0.93, 14.04], [-6.226, -1.791, 14.042], [-0.005, -1.85, 14.04], [-0.0, -7.234, 13.995], [-4.689, -4.529, 14.137], [-6.288, -6.296, 15.835], [-3.919, -5.841, 15.844], [-4.701, -8.131, 15.333], [-2.324, -7.671, 15.842], [-7.836, -4.511, 15.964], [-5.497, -10.418, 15.84], [-3.115, -9.95, 15.848], [-8.612, -6.771, 15.988], [-3.923, -12.191, 15.987], [-1.571, -11.744, 15.966], [-7.076, -8.593, 15.84], [-7.84, -10.847, 15.988], [-7.557, -5.871, 17.96], [-5.22, -5.424, 17.94], [-5.992, -7.678, 17.863], [-3.668, -7.234, 17.866], [-9.152, -4.069, 17.962], [-6.784, -9.926, 17.94], [-4.445, -9.468, 17.865], [-2.102, -9.031, 17.942], [-5.228, -11.728, 17.961], [-2.875, -11.278, 17.968], [-8.344, -8.133, 17.967], [-1.32, -13.107, 17.968], [-8.878, -5.414, 19.962], [-6.529, -4.962, 19.962], [-7.312, -7.222, 19.962], [-4.963, -6.77, 19.962], [-2.613, -6.318, 19.962], [-8.095, -9.483, 19.962], [-5.746, -9.031, 19.962], [-3.396, -8.579, 19.962], [-6.529, -11.291, 19.962], [-4.18, -10.839, 19.962], [-1.83, -10.387, 19.962], [-2.613, -12.648, 19.962], [-6.268, -6.318, 21.963], [-3.919, -5.866, 21.963], [-4.702, -8.127, 21.963], [-2.352, -7.674, 21.963], [-7.834, -4.51, 21.963], [-5.485, -10.387, 21.963], [-3.136, -9.935, 21.963], [-8.617, -6.77, 21.963], [-3.919, -12.196, 21.963], [-1.569, -11.744, 21.963], [-7.051, -8.579, 21.963], [-7.834, -10.839, 21.963]]}, "work_of_adhesion_is_capped": "The calculated work to part is larger than the metal's own work of cohesion, so the work of adhesion is the latter. The work to part is the interface's, and a margin of under about 0.1 J/m² doesn't settle which would break first.", "notes_on_the_results": {"warnings": ["Some of the ceramic's atoms have moments in the joined cell, so its bare slab was relaxed with spin too, from those moments. That lowered it by 0.03 J/m², with moments that ended at up to 0.11 μB. The work to part allows for this, though only roughly, since the two cells' moments needn't be arranged alike. The ceramic's surface energy doesn't.", "By PET-MAD's energies of known phases, these two would react, by 0.15 eV an atom. This is their contact before any new phase has grown."]}, "run_times": ["search of a film's placings with PET-MAD (111 atoms): 86 s on 16 vCPUs (AMD EPYC).", "r²SCAN+rVV10 relaxation of a slab (111 atoms): 974 s on 60 vCPUs (Intel Xeon).", "r²SCAN+rVV10 relaxation of a slab, 5 runs (48 to 63 atoms): 52 to 1,146 s each on 16 vCPUs (AMD EPYC, Intel Xeon)."]}